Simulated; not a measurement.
{"formula": "YSI", "space_group": "Pmmn", "property": "relaxed structure and formation energy", "method": {"name": "r²SCAN+rVV10", "program": "dft", "known_error": "On layered crystals in our tests, it missed measured formation enthalpies by 0.08 eV per atom and volumes by 1.9% on average. Its competing phases and elements may have used any of our builds. Put on one zero, their energies agreed within 0.13 meV per atom in nine of ten, but about one magnetic run in fifty ended in another state."}, "notes": ["The values with spin–orbit coupling rest on a further run, with no atom moved. All the others leave it out.", "The hull is built from a list of measured and predicted phases of these elements, in the same method. Most of those were relaxed by a learned potential and then loosely by DFT, which in a few left the potential's cell as it was.", "In our tests the cohesive energies of 22 transition metals missed by 0.4 eV per atom on average, and a compound carries its elements' errors in proportion.", "The gap in r²SCAN+rVV10 is typically 20 to 30% too narrow, by our tests.", "With spin–orbit coupling a gap in r²SCAN+rVV10 is usually too narrow, so it needn't be nearer the real one than the gap without."], "values": {"formation_energy_eV_per_atom": -2.079, "energy_above_hull_meV_per_atom": 0, "cohesive_energy_eV_per_atom": 5.04, "band_gap_eV": 2.95, "gap_is_direct": false, "least_direct_gap_eV": 2.98, "density_g_per_cm3": 4.03, "volume_Å3_per_atom": 34.03, "magnetic_order": "none", "formation_energy_with_spin_orbit_eV_per_atom": -2.071, "band_gap_with_spin_orbit_eV": 2.81, "least_direct_gap_with_spin_orbit_eV": 2.81, "dimensions_of_bonding": 2, "is_polar": false, "nearest_neighbours_Å": {"Y–S": 2.71, "Y–I": 3.03}, "neighbours": {"Y": "4 S (2 at 2.71 and 2 at 2.74 Å) and 2 I at 3.03 Å [YS₄I₂ octahedron, angles 84 to 99°]", "S": "4 Y (2 at 2.71 and 2 at 2.74 Å)", "I": "2 Y at 3.03 Å (87° apart)"}, "lowest_mixture_of_other_formulas": [{"formula": "Y2S3", "space_group": "Pnma", "share_of_atoms": 0.556, "formation_energy_eV_per_atom": -2.427, "structure_is_from": "the Materials Project"}, {"formula": "YI3", "space_group": "R-3", "share_of_atoms": 0.444, "formation_energy_eV_per_atom": -1.624, "structure_is_from": "the Materials Project"}], "energy_above_that_mixture_meV_per_atom": -9}, "measured": ["Measured on YSI (hexagonal): density 4.03 g/cm³ (X-ray density)."], "structure": {"origin_choice": 2, "cell": {"a": 4.172, "b": 5.341, "c": 9.163}, "sites": [["Y", "2a", 0.25, 0.25, 0.1221], ["S", "2b", 0.25, 0.75, 0.0715], ["I", "2b", 0.25, 0.75, 0.6377]], "relaxed_in": "r²SCAN+rVV10", "before_relaxation": {"source": "a calculated one, made by putting other elements into a structure from the Materials Project or the Crystallography Open Database and relaxing it with the learned potential PET-OMat", "space_group": "Pmmn", "origin_choice": 2, "cell": {"a": 4.197, "b": 5.353, "c": 10.243}, "sites": [["Y", "2a", 0.25, 0.25, 0.1111], ["S", "2b", 0.25, 0.75, 0.0615], ["I", "2b", 0.25, 0.75, 0.6723]]}}, "notes_on_the_results": {"notes": ["DFT reaches this structure both by itself and after a learned potential has taken the relaxation's first steps. No distortion of lower symmetry was looked for, except any that an order of spins or orbitals brings, so the crystal may be unstable against one.", "Through its 4 S and 2 I, Y shares edges with 6 Y, and corners with 2 Y (Y–S–Y 160°).", "The strongest bonds, judged by their lengths, form layers, and the shortest contact between those is I–I at 4.22 Å.", "The formation energy is relative to hcp Y (ferromagnetic in r²SCAN+rVV10, unlike the real metal; the moments lower that metal by about 40 meV per Y atom), orthorhombic S₈ and solid I₂.", "The Y₂S₃ in the mixture lies 10 meV per atom below a measured form, which is in space group P2_1/m (COD 4030479).", "Another structure of this formula, one built by analogy with a form of SmSI, in space group R-3m, lies 13 meV per atom above the crystal.", "No moments survive from a start with parallel spins.", "The band gap is indirect, from a point near k = (0, 0.39, 0.5) to Γ. The least direct gap lies at Γ. Here k is in the reciprocal axes of the conventional cell."]}, "run_times": {"relaxation_and_ground_state": ["r²SCAN+rVV10 single point, 3 runs (6 atoms): from 6 s (36 k-points) to 10 s (48 k-points, spin-polarised) on 4 vCPUs (AMD EPYC), summing to 25 s.", "r²SCAN+rVV10 relaxation, 4 runs (6 atoms): from 8 s (48 k-points, 2 steps) to 14 s (48 k-points, 7 steps) on 4 vCPUs (AMD EPYC), summing to 41 s.", "r²SCAN+rVV10 relaxation (6 atoms, 180 k-points, 2 steps): 8 s on 16 vCPUs (AMD EPYC).", "r²SCAN+rVV10 single point with band energies, 4 runs (6 atoms, 48 k-points): from 8 s (bands at 25 k-points) to 10 s (bands at 86 k-points) on 4 vCPUs (AMD EPYC), summing to 35 s.", "r²SCAN+rVV10+SOC single point with band energies, 2 runs (6 atoms, 36 k-points): 7 s (bands at 13 k-points) and 7 s (with a search for the band edges over many further k-points) on 16 vCPUs (AMD EPYC).", "Together these used 13 vCPU-minutes."]}}